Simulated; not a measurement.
{"film": "amorphous In–Ga–Zn oxide (In:Ga:Zn = 2:3:1)", "defect": "one H in an oxygen vacancy", "method": "Plane-wave PAW DFT in VASP 6.6.1, with the potentials In_d, Ga_d_GW, Zn, O and H, at 450 eV, in a periodic amorphous cell of about 72 metal atoms, made self-consistent at the one k-point (¼, ¼, ¼). Each run begins with a rough one in PBEsol, which in a charged cell gives a BRMIX warning, as it starts from neutral atoms. Every run is a single point at a structure that r²SCAN relaxed in our DFT code, in a cell that a learned potential had quenched. A defect's structure is a minimum from a search about one site. It needn't be the lowest there, nor its charge the stable one. The cell has one defect for about 100 O, and a uniform background cancels any charge. Its O are matched to the perfect film's by the least movement, which also names any vacant site, and a distance from the defect is from the nearest of that site and its H. r²SCAN and LAK are meta-GGAs, and HSE06 is a screened hybrid. A shift is a core electron's binding energy, as XPS sees it, less its element's mean in the perfect cell. An initial-state shift has no hole, and is that of the depth of r²SCAN's 1s level, for the metals too. A shift with the hole comes from the cost in total energy of taking an electron from one atom's O 1s, In 3d, Ga 2p or Zn 2p shell and out of the cell, while the valence electrons relax, without spin, and the atoms and the other core electrons are held. That cost less the 1s level's depth is set against its mean over eight O, or two atoms of that metal, drawn at random from the perfect cell, and the difference is added to the initial-state shift. A defect's cell is aligned with the perfect one on the levels of the half of the atoms that lie furthest from the defect. The atoms described are any hydroxyl's O, the nearest metal to any H on metal and, where electrons are trapped, the nearby metal or pair of metals whose spheres gain most s electrons in r²SCAN. Beside an H, those must also match the metals that hold the electrons in our DFT code. If that leaves no O or no metal, the most changed one is added, which is that within 4 Å whose 1s level the defect moves most, up or down. In, Ga and Zn count as bonded to O within 2.65, 2.35 and 2.5 Å, and to H within 2.45, 2.2 and 2.25, and H to O within 1.3.", "film's_making": "The film is modelled by 8 cubic, periodic and stoichiometric cells of 174 atoms, with no surface and no hydrogen of their own. A learned potential cooled each from a melt, at 10 K/ps from 1,900 to 700 K, at no pressure. r²SCAN relaxed the cells to zero pressure, though a cube keeps a shear stress of about 1 GPa, and aged them: it put a vacancy (neutral, and +2) or a proton at each O, or a hydride beside each metal atom, relaxed, undid that and relaxed again, and kept any form that was over 0.04 eV lower with no O–O or metal–metal bond. A wider search can still find lower ones. A sputtered or ALD film isn't made so, and its structure may differ.", "known_errors": "An initial-state shift can have the wrong sign beside a defect: in our first 450 or so defects, r²SCAN's hole added 0.4 to 1.0 eV at a hydroxyl, and took 0.3 to 1.0 eV from a metal with trapped electrons, 0.2 ± 0.1 from a hydride's metal and 0.1 ± 0.2 from an O beside a vacancy. Beside a charged defect that was alone, with no free carriers, the shifts would be roughly 0.2 eV higher for each positive charge and lower for each negative one, which can be 100% of them, and that isn't added. The few drawn atoms leave the zero of the shifts with a hole unsure by about 0.04 eV, or 8% of a shift of 0.5 eV. In five defects' cells, a cutoff of 600 eV or four k-points moved r²SCAN's shifts by at most 0.01 eV, or 2% of their mean size. Between gases, such shifts were within about 5% of those of PySCF with all electrons, though each metal had only two or three gases. No larger cell was tried, and no second code has repeated a film.", "lab_check": "Against hydroxyls' measured O 1s shifts in eight crystalline hydroxides and oxyhydroxides, r²SCAN's were 14% (0.16 eV) off on average, mostly too small, which passes our bar of 25%. LAK's and HSE06's were 12% off. In amorphous InGaZnO₄, ZnGa₂O₄ and ZnAl₂O₄, seven separations of O 1s from a metal's line, less the same in that metal's own oxide, were 92% (0.23 eV) off in r²SCAN, which misses that bar, though the sources themselves scatter by 0.1 to 0.3 eV. The shifts of metal–metal bonds in GaSe and InSe had the right sign and were 33% too small, but are too few for a test. No shift at a vacancy or a hydride was checked.", "series": "XPS shifts: single H atoms in oxygen vacancies in amorphous In–Ga–Zn oxide (In:Ga:Zn = 2:3:1)", "cell": {"name": "cell 5, site 122", "atoms_with_no_defect": "In24 Ga36 Zn12 O102", "side_Å": 12.95, "film's_density_g/cm³": 5.81}, "charge": "−1", "hydrogen_is": "H on metal", "metals_about_the_vacant_site_in_the_perfect_film": "InGa2", "atoms_within_4_Å_of_the_defect_or_described_below,_by_their_numbers_in_this_cell,_xyz_in_Å": "the vacant site: -5.25 -2.85 -0.52; H 173: 0.00 0.00 0.00; Ga 33: 0.45 -0.55 1.41; O 101: 6.28 -1.80 0.23; In 7: -4.69 -3.03 1.42; O 87: -6.09 -4.39 0.71; Zn 64: -5.34 -5.06 -0.99; Ga 34: 5.29 -3.31 -0.06; O 164: -2.06 1.27 -0.62; In 20: -1.15 1.86 1.21; O 171: 0.52 1.08 2.33; O 88: -3.26 -1.74 -1.91; O 114: 2.20 -1.18 0.95; O 122: 0.22 -2.59 -0.70; O 143: -6.31 -1.27 -2.43; O 166: -2.10 0.04 1.74; Ga 28: 1.87 -1.69 -1.08; O 130: -2.75 -2.63 0.63; O 152: 1.49 -0.28 -2.32; O 123: -5.00 -4.48 -2.84; In 22: -0.66 1.95 -2.10; Ga 38: 6.37 -0.21 -0.79; O 129: -4.61 -0.89 1.63; O 117: 5.32 -4.29 -1.68; O 76: -0.19 -2.09 2.18; O 112: -3.58 -5.39 -0.23; O 168: 0.08 3.07 -0.22; In 4: -3.10 -0.63 -0.10; Ga 26: -4.50 -0.84 -2.86; O 124: 2.86 1.47 -0.48; Ga 56: -2.26 -4.12 -0.33; In 16: 6.44 -3.15 -3.59; O 100: -4.79 0.41 -1.01; Zn 70: -3.28 -3.48 -3.16; Zn 60: 1.95 2.92 0.22; Ga 57: 0.20 -3.41 0.97; In 13: 6.27 -0.90 2.28; O 140: -6.05 -2.73 3.14; In 19: 3.57 0.70 1.37; Zn 61: -2.06 -2.03 2.64; O 95: -4.55 -2.13 -4.31; Ga 36: 0.44 -0.74 -3.84; O 157: 4.47 -3.68 1.56; O 99: -0.83 0.67 -3.79", "about_this_form": ["In r²SCAN this form's highest filled level lies over the conduction edge or within 0.3 eV of it, so in a larger cell the band may take its electrons.", "Its H is bonded as at charge +1, and metals nearby trap the two further electrons. Except in Ga-rich films with no In, such forms nearly always lie over their site's form at +1 in HSE06, even with the Fermi level at the conduction edge."], "atoms": [{"line": "O 1s of atom 168", "is": "the most changed O within 4 Å", "neighbours_(and_how_many_O_each_metal_has)": "Ga at 1.89 Å (4 O), Zn at 1.93 Å (3 O), In at 2.24 Å (5 O), In at 2.32 Å (5 O)", "from_the_defect_Å": 3.08, "in_the_perfect_film": "Ga at 1.82 Å (4 O), Zn at 1.94 Å (4 O), In at 2.13 Å (5 O)", "moved_from_there_Å": 0.3, "initial-state_shift_in_r²SCAN_eV": 1.01, "of_which_the_change_from_the_perfect_film_eV": 0.84, "shift_with_the_hole_eV": {"r²SCAN": 0.83, "LAK": 0.83, "HSE06": 0.87}}, {"line": "Ga 2p of atom 33", "is": "the nearest metal to an H on metal", "neighbours": "O at 1.84, 1.86 and 1.93 Å; H at 1.58 Å; nearest metal In at 2.90 Å", "from_the_defect_Å": 1.58, "in_the_perfect_film": "O at 1.82, 1.85, 1.87 and 1.87 Å; nearest metal Ga at 2.92 Å", "moved_from_there_Å": 0.36, "initial-state_shift_in_r²SCAN_eV": 0.29, "of_which_the_change_from_the_perfect_film_eV": 0.03, "shift_with_the_hole_eV": {"r²SCAN": 0.15, "LAK": 0.15, "HSE06": 0.11}}, {"line": "In 3d of atom 19", "is": "a metal with a share of the trapped electrons", "neighbours": "O at 2.12, 2.23, 2.36 and 2.37 Å; nearest metal Zn at 2.66 Å", "from_the_defect_Å": 3.88, "in_the_perfect_film": "O at 2.12, 2.12, 2.12, 2.14, 2.19 and 2.32 Å; nearest metal Ga at 3.08 Å", "moved_from_there_Å": 1.64, "s_electrons_gained_in_r²SCAN": 0.24, "initial-state_shift_in_r²SCAN_eV": 0.25, "of_which_the_change_from_the_perfect_film_eV": 0.72, "shift_with_the_hole_eV": {"r²SCAN": -0.34, "LAK": -0.35, "HSE06": -0.39}}], "other_atoms_within_4_Å": {"columns": "the atom (and its neighbours), its distance from the defect in Å, its initial-state shift in r²SCAN, and the change in that from the perfect film, in eV", "rows": ["O 101 (In2Ga2) 1.92 -0.21 -0.47", "In 7 (6 O) 2.03 0.23 0.32", "O 87 (In2GaZn) 2.15 0.13 0.68", "Zn 64 (4 O, was 5 O) 2.26 -0.32 0.28", "Ga 34 (5 O) 2.50 -0.04 -0.16", "O 164 (In4) 2.50 0.32 -0.05", "In 20 (5 O) 2.50 0.42 0.11", "O 171 (InGa2, was InGa2Zn) 2.62 0.39 -0.62", "O 88 (InGaZn) 2.66 -0.82 -0.03", "O 114 (InGa3, was InGa2) 2.67 0.79 0.84", "O 122 (Ga3, was InGa2) 2.69 0.03 -0.22", "O 143 (InGa2Zn) 2.70 0.02 0.01", "O 166 (In3Zn) 2.73 -0.40 -0.26", "Ga 28 (5 O, was 4 O) 2.74 0.35 0.36", "O 130 (In2GaZn) 2.76 0.26 0.03", "O 152 (InGa2) 2.77 0.24 0.30", "O 123 (In2Zn2) 2.85 -0.31 0.10", "In 22 (5 O) 2.94 0.47 0.07", "Ga 38 (5 O) 2.97 -0.13 -0.07", "O 129 (In4, was In3Ga) 2.98 -0.54 -0.28", "O 117 (InGa3) 3.02 0.38 -0.43", "O 76 (Ga2Zn) 3.03 0.36 -0.36", "O 112 (InGaZn) 3.05 -0.12 0.12", "In 4 (6 O) 3.12 0.05 -0.10", "Ga 26 (5 O) 3.18 -0.53 0.09", "O 124 (In2Zn) 3.25 -0.37 -0.27", "Ga 56 (4 O) 3.25 -0.22 -0.05", "In 16 (7 O, was 6 O) 3.33 0.06 -0.08", "O 100 (In2Ga2) 3.33 -0.11 -0.06", "Zn 70 (5 O) 3.35 -0.45 -0.10", "Zn 60 (3 O, was 4 O) 3.52 0.73 0.35", "Ga 57 (4 O) 3.55 -0.14 -0.42", "In 13 (6 O) 3.70 -0.07 0.23", "O 140 (In3Zn) 3.75 -0.02 0.33", "Zn 61 (5 O) 3.92 0.10 -0.02", "O 95 (InGa2Zn) 3.92 -0.41 0.22", "Ga 36 (4 O) 3.93 0.10 0.17", "O 157 (InGa2) 3.93 -0.01 0.27", "O 99 (InGa2) 3.94 0.17 -0.14"]}, "initial-state_shifts_in_r²SCAN_of_the_cell's_101_O": {"mean_change_from_the_perfect_film_of_the_23_within_4_Å_eV": 0.02, "greatest_eV": {"here": 1.01, "at_the_same_sites_in_the_perfect_film": 1.01}, "number_over_+0.8_eV": {"here": 1, "at_the_same_sites_in_the_perfect_film": 2}}, "rough_addition_to_the_shifts_beside_the_defect_if_it_were_alone,_with_no_background_or_free_carriers,_as_a_point_charge_in_the_film's_calculated_static_permittivity_eV": -0.21, "mean_seconds_for_one_hole_on_16_vCPUs,_with_the_last_two_starting_from_r²SCAN's_orbitals": {"the start in PBEsol": 371, "r²SCAN": 428, "LAK": 539, "HSE06": 2893}, "run_times": ["r²SCAN ground state, with core levels and field gradients, in VASP, 2 runs (174 atoms): 558 to 768 s each on 16 vCPUs (Intel Xeon).", "single points with a core hole in r²SCAN, then LAK, then HSE06, in VASP, 3 runs (174 atoms): 3,983 to 4,387 s each on 16 vCPUs (AMD EPYC).", "LAK ground state, with core levels and field gradients, in VASP (174 atoms): 800 s on 16 vCPUs (AMD EPYC).", "HSE06 ground state, with core levels and field gradients, in VASP (174 atoms): 3,444 s on 16 vCPUs (AMD EPYC)."]}